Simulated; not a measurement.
{"formula": "Rb3MgI5", "space_group": "I4/mcm", "property": "Bader charges", "method": {"name": "r²SCAN+rVV10, with Bader's analysis of the density", "program": "our DFT code", "known_error": "In our tests on over 100 crystals, our DFT code's and VASP's mean charges of an element differed by 0.01 e in the median, and by about 0.3 e at most, in perchlorates, where our DFT code's match a calculation with all the electrons."}, "notes": ["A Bader charge is not an oxidation state: in a salt it's usually smaller, and in an alloy it also counts how the atoms share the space.", "Our own script averages the atoms' charges, and gives any maximum of the density on a bond between two like atoms of a non-metal or metalloid to those atoms.", "The values leave out spin–orbit coupling.", "The remaining notes are on the crystal's structure and ground state.", "The gap of a halide in r²SCAN+rVV10 is typically 25 to 35% too narrow, by our tests.", "With spin–orbit coupling a gap in r²SCAN+rVV10 is usually too narrow, so it needn't be nearer the real one than the gap without."], "structure": {"cell": {"a": 9.646, "c": 16.454}, "sites": [["Rb", "4a", 0, 0, 0.25], ["Rb", "8h", 0.1511, 0.6511, 0], ["Mg", "4b", 0, 0.5, 0.25], ["I", "4c", 0, 0, 0], ["I", "16l", 0.1558, 0.6558, 0.3517]], "relaxed_in": "r²SCAN+rVV10", "starting_structure": "a calculated one from the Alexandria database"}, "values": {"mean_charges_e": {"Rb": 0.84, "Mg": 1.65, "I": -0.83}, "mean_basin_volumes_Å3": {"Rb": 30.2, "Mg": 6.9, "I": 57.1}}, "ground_state": {"method": "r²SCAN+rVV10", "program": "our DFT code", "energy_above_hull_meV_per_atom": 5, "magnetic_order": "none"}, "run_times": {"this_property": ["Our DFT code, r²SCAN+rVV10 single point with Bader charges (18 atoms, 75 k-points): 27 s on 16 vCPUs (Intel Xeon)."]}}